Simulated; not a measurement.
{"series": "direct exchange between the top two layers, as the dopant changes (crystal: Si; face: (001)-2×1; cover: none; top layers: with its top layer of Ge)", "what_changes": "the dopant", "about": "These values are gathered from the members' own records, and the series may have further members that aren't given here. A pair of members is compared in the methods that have both. The methods disagree on it if two put it in opposite orders, each by more than any stated margin, and it's otherwise too close to tell if one is within that margin. Signs are counted likewise. A percentage is null where the mean size is within the margin. Agreement between methods doesn't show that they're right.", "quantities": [{"quantity": "the barrier from the lowest earlier minimum on the surface to the saddle, in eV", "methods_and_checks": ["Plane-wave PAW DFT on slabs in the DFT code, with no zero-point terms. A learned potential proposed the structures, r²SCAN+rVV10 converged them, and any other method is a single point on those. This sort of step hasn't been checked against measurements. Where 17 of our saddles' energies from the gas were set against experiments, mostly for small molecules on silicon and metals, r²SCAN+rVV10 was off by 0.38 eV on average (70% of their mean size), and too low in 16. On the same structures the error was 0.30 eV (55%) in rev-vdW-DF2, 0.28 eV (51%) in RPBE. RPBE has no dispersion term, so can put a state that dispersion binds, as it does a large adsorbed molecule, far too high. The methods' agreement is therefore also counted without it."], "members": [{"member": "Al", "r²SCAN+rVV10": 1.2, "HSE06-D3(BJ)": 1.27, "rev-vdW-DF2": 0.92, "RPBE": 0.93}, {"member": "As", "note": "Its own record lists a doubt. The program warned of one of its states in HSE06-D3(BJ).", "r²SCAN+rVV10": 1.5, "HSE06-D3(BJ)": 1.69, "rev-vdW-DF2": 1.29, "RPBE": 1.25}, {"member": "Bi", "note": "Its own record lists a doubt. ", "r²SCAN+rVV10": 0.67, "HSE06-D3(BJ)": 0.83, "rev-vdW-DF2": 0.52, "RPBE": 0.56}, {"member": "C", "r²SCAN+rVV10": 2.48, "HSE06-D3(BJ)": 2.59, "rev-vdW-DF2": 2.17, "RPBE": 2.23}, {"member": "Ga", "r²SCAN+rVV10": 1.04, "HSE06-D3(BJ)": 1.09, "rev-vdW-DF2": 0.71, "RPBE": 0.67}, {"member": "In", "r²SCAN+rVV10": 0.77, "HSE06-D3(BJ)": 0.81, "rev-vdW-DF2": 0.65, "RPBE": 0.66}, {"member": "P", "note": "The program warned of one of its states in HSE06-D3(BJ).", "r²SCAN+rVV10": 1.93, "HSE06-D3(BJ)": 2.11, "rev-vdW-DF2": 1.67, "RPBE": 1.65}, {"member": "Sb", "note": "The program warned of one of its states in rev-vdW-DF2 and RPBE.", "r²SCAN+rVV10": 1.13, "HSE06-D3(BJ)": 1.38, "rev-vdW-DF2": 0.9, "RPBE": 0.97}, {"member": "Si", "note": "Its own record lists a doubt.", "r²SCAN+rVV10": 1.8, "HSE06-D3(BJ)": 1.91, "rev-vdW-DF2": 1.45, "RPBE": 1.45}, {"member": "Sn", "note": "Its own record lists a doubt. In one of its states a bare dimer is flat, and the methods disagree on what that costs.", "r²SCAN+rVV10": 1.2, "HSE06-D3(BJ)": 1.28, "rev-vdW-DF2": 0.99, "RPBE": 1.08}], "agreement": {"margin": 0.03, "all methods but RPBE": {"on_each_member's_sign": {"agree": 10, "disagree": 0}, "on_each_pair's_order": {"agree": 41, "disagree": 2, "too_close_to_tell": 2}}, "all methods": {"on_each_member's_sign": {"agree": 10, "disagree": 0}, "on_each_pair's_order": {"agree": 40, "disagree": 2, "too_close_to_tell": 3}}, "HSE06-D3(BJ) against r²SCAN+rVV10": {"on_each_member's_sign": {"agree": 10, "disagree": 0}, "on_each_pair's_order": {"agree": 41, "disagree": 2, "too_close_to_tell": 2}, "mean_difference": 0.124, "mean_absolute_difference_as_percent_of_the_mean_size": 9.0, "mean_absolute_difference_in_changes_between_members_as_percent_of_their_mean_size": 12.5}, "rev-vdW-DF2 against r²SCAN+rVV10": {"on_each_member's_sign": {"agree": 10, "disagree": 0}, "on_each_pair's_order": {"agree": 43, "disagree": 0, "too_close_to_tell": 2}, "mean_difference": -0.245, "mean_absolute_difference_as_percent_of_the_mean_size": 17.9, "mean_absolute_difference_in_changes_between_members_as_percent_of_their_mean_size": 13.9}, "RPBE against r²SCAN+rVV10": {"on_each_member's_sign": {"agree": 10, "disagree": 0}, "on_each_pair's_order": {"agree": 42, "disagree": 1, "too_close_to_tell": 2}, "mean_difference": -0.227, "mean_absolute_difference_as_percent_of_the_mean_size": 16.5, "mean_absolute_difference_in_changes_between_members_as_percent_of_their_mean_size": 17.6}}}, {"quantity": "the largest rise on the whole way from the reactants to the products, any desorption included, in eV", "methods_and_checks": ["Plane-wave PAW DFT on slabs in the DFT code, with no zero-point terms. A learned potential proposed the structures, r²SCAN+rVV10 converged them, and any other method is a single point on those. This sort of step hasn't been checked against measurements. Where 17 of our saddles' energies from the gas were set against experiments, mostly for small molecules on silicon and metals, r²SCAN+rVV10 was off by 0.38 eV on average (70% of their mean size), and too low in 16. On the same structures the error was 0.30 eV (55%) in rev-vdW-DF2, 0.28 eV (51%) in RPBE. RPBE has no dispersion term, so can put a state that dispersion binds, as it does a large adsorbed molecule, far too high. The methods' agreement is therefore also counted without it."], "members": [{"member": "Al", "r²SCAN+rVV10": 1.2, "HSE06-D3(BJ)": 1.27, "rev-vdW-DF2": 0.92, "RPBE": 0.93}, {"member": "As", "note": "Its own record lists a doubt. The program warned of one of its states in HSE06-D3(BJ).", "r²SCAN+rVV10": 1.5, "HSE06-D3(BJ)": 1.69, "rev-vdW-DF2": 1.29, "RPBE": 1.25}, {"member": "Bi", "note": "Its own record lists a doubt. ", "r²SCAN+rVV10": 0.67, "HSE06-D3(BJ)": 0.83, "rev-vdW-DF2": 0.52, "RPBE": 0.56}, {"member": "C", "r²SCAN+rVV10": 2.48, "HSE06-D3(BJ)": 2.59, "rev-vdW-DF2": 2.17, "RPBE": 2.23}, {"member": "Ga", "r²SCAN+rVV10": 1.04, "HSE06-D3(BJ)": 1.09, "rev-vdW-DF2": 0.71, "RPBE": 0.67}, {"member": "In", "r²SCAN+rVV10": 0.77, "HSE06-D3(BJ)": 0.81, "rev-vdW-DF2": 0.65, "RPBE": 0.66}, {"member": "P", "note": "The program warned of one of its states in HSE06-D3(BJ).", "r²SCAN+rVV10": 1.93, "HSE06-D3(BJ)": 2.11, "rev-vdW-DF2": 1.67, "RPBE": 1.65}, {"member": "Sb", "note": "The program warned of one of its states in rev-vdW-DF2 and RPBE.", "r²SCAN+rVV10": 1.13, "HSE06-D3(BJ)": 1.38, "rev-vdW-DF2": 0.9, "RPBE": 0.97}, {"member": "Si", "note": "Its own record lists a doubt.", "r²SCAN+rVV10": 1.8, "HSE06-D3(BJ)": 1.91, "rev-vdW-DF2": 1.45, "RPBE": 1.45}, {"member": "Sn", "note": "Its own record lists a doubt. In one of its states a bare dimer is flat, and the methods disagree on what that costs.", "r²SCAN+rVV10": 1.2, "HSE06-D3(BJ)": 1.28, "rev-vdW-DF2": 0.99, "RPBE": 1.08}], "agreement": {"margin": 0.03, "all methods but RPBE": {"on_each_member's_sign": {"agree": 10, "disagree": 0}, "on_each_pair's_order": {"agree": 41, "disagree": 2, "too_close_to_tell": 2}}, "all methods": {"on_each_member's_sign": {"agree": 10, "disagree": 0}, "on_each_pair's_order": {"agree": 40, "disagree": 2, "too_close_to_tell": 3}}, "HSE06-D3(BJ) against r²SCAN+rVV10": {"on_each_member's_sign": {"agree": 10, "disagree": 0}, "on_each_pair's_order": {"agree": 41, "disagree": 2, "too_close_to_tell": 2}, "mean_difference": 0.124, "mean_absolute_difference_as_percent_of_the_mean_size": 9.0, "mean_absolute_difference_in_changes_between_members_as_percent_of_their_mean_size": 12.5}, "rev-vdW-DF2 against r²SCAN+rVV10": {"on_each_member's_sign": {"agree": 10, "disagree": 0}, "on_each_pair's_order": {"agree": 43, "disagree": 0, "too_close_to_tell": 2}, "mean_difference": -0.245, "mean_absolute_difference_as_percent_of_the_mean_size": 17.9, "mean_absolute_difference_in_changes_between_members_as_percent_of_their_mean_size": 13.9}, "RPBE against r²SCAN+rVV10": {"on_each_member's_sign": {"agree": 10, "disagree": 0}, "on_each_pair's_order": {"agree": 42, "disagree": 1, "too_close_to_tell": 2}, "mean_difference": -0.227, "mean_absolute_difference_as_percent_of_the_mean_size": 16.5, "mean_absolute_difference_in_changes_between_members_as_percent_of_their_mean_size": 17.6}}}, {"quantity": "the reaction energy, in eV", "methods_and_checks": ["Plane-wave PAW DFT on slabs in the DFT code, with no zero-point terms. A learned potential proposed the structures, r²SCAN+rVV10 converged them, and any other method is a single point on those. This sort of step hasn't been checked against measurements. Where 17 of our saddles' energies from the gas were set against experiments, mostly for small molecules on silicon and metals, r²SCAN+rVV10 was off by 0.38 eV on average (70% of their mean size), and too low in 16. On the same structures the error was 0.30 eV (55%) in rev-vdW-DF2, 0.28 eV (51%) in RPBE. RPBE has no dispersion term, so can put a state that dispersion binds, as it does a large adsorbed molecule, far too high. The methods' agreement is therefore also counted without it."], "members": [{"member": "Al", "note": "In rev-vdW-DF2 and RPBE another of its products lies lower.", "r²SCAN+rVV10": -0.4, "HSE06-D3(BJ)": -0.41, "rev-vdW-DF2": -0.3, "RPBE": -0.26}, {"member": "As", "note": "Its own record lists a doubt.", "r²SCAN+rVV10": -0.53, "HSE06-D3(BJ)": -0.49, "rev-vdW-DF2": -0.39, "RPBE": -0.41}, {"member": "Bi", "note": "Its own record lists a doubt.", "r²SCAN+rVV10": -1.16, "HSE06-D3(BJ)": -1.08, "rev-vdW-DF2": -0.98, "RPBE": -1.02}, {"member": "C", "r²SCAN+rVV10": 0.13, "HSE06-D3(BJ)": 0.13, "rev-vdW-DF2": 0.31, "RPBE": 0.29}, {"member": "Ga", "note": "In rev-vdW-DF2 and RPBE another of its products lies lower.", "r²SCAN+rVV10": -0.5, "HSE06-D3(BJ)": -0.5, "rev-vdW-DF2": -0.43, "RPBE": -0.46}, {"member": "In", "note": "The program warned of one of its states in HSE06-D3(BJ).", "r²SCAN+rVV10": -0.71, "HSE06-D3(BJ)": -0.72, "rev-vdW-DF2": -0.65, "RPBE": -0.68}, {"member": "P", "r²SCAN+rVV10": -0.17, "HSE06-D3(BJ)": -0.12, "rev-vdW-DF2": -0.01, "RPBE": -0.02}, {"member": "Sb", "r²SCAN+rVV10": -0.83, "HSE06-D3(BJ)": -0.73, "rev-vdW-DF2": -0.68, "RPBE": -0.7}, {"member": "Si", "note": "Its own record lists a doubt.", "r²SCAN+rVV10": 0.19, "HSE06-D3(BJ)": 0.18, "rev-vdW-DF2": 0.2, "RPBE": 0.21}, {"member": "Sn", "note": "Its own record lists a doubt. In one of its states a bare dimer is flat, and the methods disagree on what that costs.", "r²SCAN+rVV10": -0.39, "HSE06-D3(BJ)": -0.36, "rev-vdW-DF2": -0.37, "RPBE": -0.38}], "agreement": {"margin": 0.03, "all methods but RPBE": {"on_each_member's_sign": {"agree": 9, "disagree": 0, "too_close_to_tell": 1}, "on_each_pair's_order": {"agree": 40, "disagree": 2, "too_close_to_tell": 3}}, "all methods": {"on_each_member's_sign": {"agree": 9, "disagree": 0, "too_close_to_tell": 1}, "on_each_pair's_order": {"agree": 40, "disagree": 2, "too_close_to_tell": 3}}, "HSE06-D3(BJ) against r²SCAN+rVV10": {"on_each_member's_sign": {"agree": 10, "disagree": 0}, "on_each_pair's_order": {"agree": 42, "disagree": 0, "too_close_to_tell": 3}, "mean_difference": 0.027, "mean_absolute_difference_as_percent_of_the_mean_size": 6.6, "mean_absolute_difference_in_changes_between_members_as_percent_of_their_mean_size": 9.4}, "rev-vdW-DF2 against r²SCAN+rVV10": {"on_each_member's_sign": {"agree": 9, "disagree": 0, "too_close_to_tell": 1}, "on_each_pair's_order": {"agree": 40, "disagree": 1, "too_close_to_tell": 4}, "mean_difference": 0.107, "mean_absolute_difference_as_percent_of_the_mean_size": 21.4, "mean_absolute_difference_in_changes_between_members_as_percent_of_their_mean_size": 15.5}, "RPBE against r²SCAN+rVV10": {"on_each_member's_sign": {"agree": 9, "disagree": 0, "too_close_to_tell": 1}, "on_each_pair's_order": {"agree": 40, "disagree": 1, "too_close_to_tell": 4}, "mean_difference": 0.094, "mean_absolute_difference_as_percent_of_the_mean_size": 18.8, "mean_absolute_difference_in_changes_between_members_as_percent_of_their_mean_size": 14.1}}}]}